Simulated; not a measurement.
{"formula": "LiPb2InBr6", "space_group": "R3", "property": "relaxed structure and formation energy", "method": {"name": "r²SCAN+rVV10", "program": "dft"}, "notes": ["A learned potential took the relaxation's first steps, and DFT finished it. No distortion of lower symmetry was looked for, except any that an order of spins or orbitals brings, so the crystal may be unstable against one.", "The values with spin–orbit coupling rest on a further run, with no atom moved. All the others leave it out. In our tests on four compounds of Pb, formation energies lay 0.12 eV per atom below measured enthalpies on average without the coupling, and 0.03 below with it.", "The hull is built from a list of measured and predicted phases of these elements, in the same method. Most of those were relaxed by a learned potential and then loosely by DFT, which in a few left the potential's cell as it was.", "Without spin–orbit coupling, which lowers free atoms of Tl, Pb, Bi and Po, the cohesive energy is too high.", "A label such as Pb1 counts that element's sites, in the structure's order.", "The formation energy is relative to bcc Li, fcc Pb, fcc In and solid Br₂.", "Our list of phases has no other structure of this formula, so none was compared.", "Without spin–orbit coupling, the gap in r²SCAN+rVV10 of a halide of Tl or Pb is typically about 10% too narrow.", "With spin–orbit coupling a gap in r²SCAN+rVV10 is usually too narrow, so it needn't be nearer the real one than the gap without."], "structure": {"cell": {"a": 7.477, "c": 20.636}, "sites": [["Li", "3a", 0, 0, 0], ["Pb", "3a", 0, 0, 0.1912], ["Pb", "3a", 0, 0, 0.6763], ["In", "3a", 0, 0, 0.4855], ["Br", "9b", 0.0256, 0.3551, 0.5951], ["Br", "9b", 0.0553, 0.693, 0.7524]], "relaxed_in": "r²SCAN+rVV10", "before_relaxation": {"source": "a calculated one from the Alexandria database", "space_group": "R3", "cell": {"a": 7.642, "c": 20.858}, "sites": [["Li", "3a", 0, 0, 0], ["Pb", "3a", 0, 0, 0.1909], ["Pb", "3a", 0, 0, 0.6786], ["In", "3a", 0, 0, 0.4835], ["Br", "9b", 0.0212, 0.3425, 0.5942], ["Br", "9b", 0.0617, 0.6936, 0.7518]]}}, "values": {"formation_energy_eV_per_atom": -1.063, "energy_above_hull_meV_per_atom": 72, "cohesive_energy_eV_per_atom": 3.0, "band_gap_eV": 2.51, "gap_is_direct": false, "least_direct_gap_eV": 2.73, "density_g_per_cm3": 5.06, "volume_Å3_per_atom": 33.31, "magnetic_order": "none", "formation_energy_with_spin_orbit_eV_per_atom": -1.005, "band_gap_with_spin_orbit_eV": 1.68, "least_direct_gap_with_spin_orbit_eV": 1.88, "dimensions_of_bonding": 3, "is_polar": true, "nearest_neighbours_Å": {"Li–Br": 2.75, "Pb–Br": 2.98, "In–Br": 3.12}, "neighbours": {"Li": "6 Br (3 at 2.75 and 3 at 2.81 Å) [LiBr₆ octahedron, angles 85 to 94°]", "Pb1": "6 Br (3 at 2.99 and 3 at 3.08 Å) [PbBr₆ octahedron, angles 76 to 98°]", "Pb2": "6 Br (3 at 2.98 and 3 at 3.06 Å) [PbBr₆ octahedron, angles 79 to 95°]", "In": "6 Br (3 at 3.12 and 3 at 3.42 Å) [InBr₆ octahedron, angles 81 to 102°]", "Br1": "1 Li at 2.75 Å, 2 Pb at 2.99 and 3.06 Å and 1 In at 3.42 Å", "Br2": "1 Li at 2.81 Å, 2 Pb at 2.98 and 3.08 Å and 1 In at 3.12 Å"}, "shortest_distances_of_other_pairs_Å": {"Pb–In": 3.94, "Li–Pb": 3.95}, "lowest_mixture_of_other_formulas": [{"formula": "Pb2InBr5", "space_group": "P2_1/c", "share_of_atoms": 0.8, "formation_energy_eV_per_atom": -0.985, "structure_is_by_analogy": true}, {"formula": "LiBr", "space_group": "Fm-3m", "share_of_atoms": 0.2, "formation_energy_eV_per_atom": -1.736, "structure_is_from": "the Materials Project"}], "energy_above_that_mixture_meV_per_atom": 72}, "notes_on_the_results": {"notes": ["Through its 6 Br, Li shares a face with 1 Pb, edges with 3 Pb, and corners with 3 Pb and 6 In. Through its 6 Br, Pb1 shares a face with 1 Li, edges with 3 In, and corners with 3 Li and 6 Pb (Pb–Br–Pb 124 to 141°). Through its 6 Br, Pb2 shares a face with 1 In, edges with 3 Li, and corners with 6 Pb (Pb–Br–Pb 124 to 141°) and 3 In. Through its 6 Br, In shares a face with 1 Pb, edges with 3 Pb, and corners with 6 Li and 3 Pb.", "No moments survive from a start with parallel spins.", "The band gap is indirect, from the zone-boundary point k = (0, 0, 1.5) to Γ. The least direct gap lies at the zone-boundary point k = (0, 0.5, 1). Here k is in the reciprocal axes of the conventional cell."], "on_the_method": {"known_error": "On compounds with a large volume per atom in our tests, it missed measured formation enthalpies by 0.06 eV per atom and volumes by 1.7% on average. Its competing phases and elements may have used any of our builds. Put on one zero, their energies agreed within 0.13 meV per atom in nine of ten, but about one magnetic run in fifty ended in another state."}}, "run_times": {"relaxation_and_ground_state": ["The learned potential PET-MAD, first guess at the structure, which DFT may not use (10 atoms): 11 s on 4 vCPUs (Intel Xeon).", "r²SCAN+rVV10 single point, 2 runs (10 atoms): 13 s (25 k-points) and 15 s (3×3×3 k-mesh, spin-polarised) on 4 vCPUs (Intel Xeon).", "r²SCAN+rVV10 relaxation (10 atoms, 3×3×3 k-mesh, 9 steps): 43 s on 4 vCPUs (Intel Xeon).", "r²SCAN+rVV10 relaxation (10 atoms, 5×5×5 k-mesh, 2 steps): 7 s on 16 vCPUs (Intel Xeon).", "r²SCAN+rVV10 single point with band energies (10 atoms, 3×3×3 k-mesh, bands at 51 k-points): 9 s on 16 vCPUs (Intel Xeon).", "r²SCAN+rVV10 single point with band energies (10 atoms, 3×3×3 k-mesh, bands at 28 k-points): 28 s on 4 vCPUs (Intel Xeon).", "r²SCAN+rVV10+SOC single point with band energies, 2 runs (10 atoms, 25 k-points): 13 s (bands at 9 k-points) and 14 s (with a search for the band edges over many further k-points) on 16 vCPUs (Intel Xeon).", "Together these used 19 vCPU-minutes."]}}